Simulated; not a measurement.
{"formula": "SiC", "space_group": "F-43m", "property": "a dopant's or impurity's charge states, levels and formation energy", "of": {"defect": "interstitial Al"}, "series": ["Guests between the atoms in SiC (F-43m)", "Al between the atoms in different crystals"], "results": {"r²SCAN": {"method": {"name": "r²SCAN supercell at one k-point, searched from several starting structures in PBEsol, corrected for its size, and set against HSE06's band edges, with the energies of the states that are stable or nearly so from a larger supercell of 144 atoms", "program": "VASP 6.6.1 for the supercells and the alignment of the band edges, and our DFT code for the host's permittivities, gap in HSE06 and competing phases, with our own scripts for the search, the relaxations and the size correction", "known_error": "As it's run here, against 10 measured levels of interstitials (all in Si or Ge), this method was 0.08 eV off on average, or 7% of the gap (18% at worst), where guessing mid-gap is 27% off. Any that it didn't find in the gap (2) count as at its edge. That passed our mark. The tests of the method as it's run here weren't blind: the calculation, and our rules for which values count, were refined after results on those cases had been seen, though nothing was fitted to them. Formation energies were checked only for 8 interstitial 3d metals in Si, and were 0.43 eV (16%) from measured ones on average, and mostly too low.", "formation_energies": "They are VASP's, all shifted by under 0.01 eV, which is our DFT code's difference from it on single points at a charge of +3, each with its own elements. That is because VASP's PAW files here are lighter."}, "values": {"host_band_gap_in_HSE06_eV": 2.23, "stable_charges": [3, 2, 1], "further_charges_may_be_stable": true, "transition_levels": [{"charges": "+3/+2", "above_valence_band_eV": 1.69, "below_conduction_band_eV": 0.53}, {"charges": "+2/+1", "above_valence_band_eV": null, "below_conduction_band_eV": null}], "formation_energy_with_fermi_level_at_valence_band_top_eV": {"+3": 1.04, "+2": 2.73, "+1": null}, "formation_energy_with_fermi_level_in_mid_gap_eV": 4.38, "growth_for_these_energies": {"favours_the_defect": "most", "chemical_potentials_from_elements_at_0_K_eV": {"Al": 0.0}, "in_equilibrium_with": ["elemental Al"]}, "unpaired_electrons": {"+3": 0, "+2": 1}}, "bader_charges": {"method": "Bader's partition of r²SCAN's density in our DFT code, on VASP's structures and spins, in units of e. They are usually much smaller than formal charges.", "by_the_cell's_charge": {"+3": {"guest": 2.48, "nearest_neighbours": [{"element": "C", "count": 4, "mean_charge": -2.95, "in_the_perfect_crystal": -2.89}]}, "+2": {"guest": 2.47, "nearest_neighbours": [{"element": "C", "count": 4, "mean_charge": -2.98, "in_the_perfect_crystal": -2.89}]}}}, "second_code": {"method": "Our DFT code repeated the stable states in r²SCAN as single points on VASP's structures and spins, with its own PAW files and its own energies of the elements. It then searched each for a lower electronic state, with the spin free and the atoms held. The structures, the band edges, any change in a larger supercell and any hydrogen-like estimate are taken from the first calculation, so those aren't checked.", "levels_above_valence_band": {"(+3/+2)": {"VASP_eV": 1.69, "dft_eV": 1.71, "difference_as_percent_of_the_gap": 0.6}}, "formation_energy_from_the_elements_in_mid_gap": {"VASP_eV": 4.38, "dft_eV": 4.38, "difference_as_percent": 0.0}, "search_by_charge": {"+3": "It found no state more than 0.05 eV lower.", "+2": "It found no state more than 0.05 eV lower."}}}, "HSE06": {"method": {"name": "HSE06 supercell at one k-point, with the atoms relaxed from where r²SCAN left them after a search in PBEsol, and corrected for its size, with r²SCAN's changes of energy in a larger supercell of 144 atoms", "program": "Our DFT code, after the semilocal runs in VASP 6.6.1, with our own scripts for the search, the relaxations and the size correction", "known_error": "As it's run here, against 9 measured levels of interstitials (all in Si or Ge), this method was 0.13 eV off on average, or 12% of the gap (28% at worst), where guessing mid-gap is 26% off. Any that it didn't find in the gap (2) count as at its edge. That missed our pass mark, since it lacked over a fifth of the levels. It gave no value for 1 more. The tests of the method as it's run here weren't blind: the calculation, and our rules for which values count, were refined after results on those cases had been seen, though nothing was fitted to them."}, "values": {"host_band_gap_eV": 2.23, "stable_charges": [3, 2, 1, 0], "further_charges_may_be_stable": true, "transition_levels": [{"charges": "+3/+2", "above_valence_band_eV": 1.59, "below_conduction_band_eV": 0.63, "doubt": "One of its states may have a widely spread carrier, so it is less sure"}, {"charges": "+2/+1", "above_valence_band_eV": 1.98, "below_conduction_band_eV": 0.25, "doubt": "One of its states may have a widely spread carrier, so it is less sure"}, {"charges": "+1/0", "rests_on": "a hydrogen-like model with r²SCAN's band mass", "above_valence_band_eV": 2.19, "below_conduction_band_eV": 0.04, "kind": "shallow donor"}]}}, "DD-RSH-CAM": {"method": {"name": "DD-RSH-CAM supercell at one k-point, with the atoms relaxed from where r²SCAN left them after a search in PBEsol, and corrected for its size, with r²SCAN's changes of energy in a larger supercell of 144 atoms", "program": "Our DFT code, after the semilocal runs in VASP 6.6.1, with our own scripts for the search, the relaxations and the size correction", "known_error": "As it's run here, against 9 measured levels of interstitials (all in Si or Ge), this method was 0.23 eV off on average, or 20% of the gap (54% at worst), and mostly too high, where guessing mid-gap is 26% off. Any that it didn't find in the gap (2) count as at its edge. That missed our pass mark, since it lacked over a fifth of the levels. It gave no value for 1 more. The tests of the method as it's run here weren't blind: the calculation, and our rules for which values count, were refined after results on those cases had been seen, though nothing was fitted to them."}, "values": {"stable_charges": null, "transition_levels": null}}}, "agreement": "The functionals r²SCAN and HSE06 agree that this defect can turn positive (a donor level), but not on its charges: in r²SCAN it is stable at a charge of +3, +2 and +1; in HSE06 at +3, +2, +1 and 0. A level counts here however deep it is, and needn't dope the crystal. In r²SCAN a state at a disputed charge isn't counted, so that difference may not be real. Further charges may be stable in each. The defect has no settled list of charges in DD-RSH-CAM. The one level that can be compared is (+3/+2): r²SCAN and HSE06 put it 76% and 71% of the way up their gaps, and differ by 5% of the gap. Levels that aren't settled in r²SCAN and DD-RSH-CAM are left out of this comparison, and may differ more. These results aren't independent: the hybrids start from r²SCAN's structures and spins, or from each other's, and try no other charge, and r²SCAN takes HSE06's band edges.", "formation_energy_from_the_elements_in_mid_gap": {"about": "The guest comes from its element at 0 K, and any atom that it replaces returns to its own, so no compound limits their chemical potentials. The Fermi level is in the middle of HSE06's gap, and each method has its own lowest charge there. The elements have r²SCAN's structures and magnetic orders in each method, but for weak moments and moves worth under 0.05 eV, and any change that r²SCAN found in a larger supercell is added in each. Unless it's noted otherwise, the r²SCAN and rev-vdW-DF2 values are VASP's, shifted by our DFT code's difference from it on single points in r²SCAN. The HSE06 value comes from the same code and supercells as its levels, with no dispersion forces. The rev-vdW-DF2 value comes from single points in VASP on r²SCAN's structures and spins, at each charge within 0.5 eV of the lowest in r²SCAN. HSE06's and rev-vdW-DF2's formation energies haven't been checked against measurements.", "r²SCAN": {"program": "VASP, shifted towards our DFT code", "charge": 3, "energy_eV": 4.38}, "HSE06": {"program": "our DFT code", "charge": 3, "energy_eV": 4.54, "by_charge_with_fermi_level_at_valence_band_top_eV": {"+3": 1.2, "+2": 2.79, "+1": 4.77}}, "rev-vdW-DF2": {"program": "VASP, shifted towards our DFT code", "charge": 3, "energy_eV": 4.67}, "agreement": {"on_the_sign": "they agree", "spread_eV": 0.29, "spread_as_percent_of_the_mean_size": 6}}, "explaining_quantities": {"about": "These are for the first supercell, and the charges that came out stable, except those whose energy is only an estimate. Each functional relaxes from the last one's structure, and stops once it's predicted to gain under 8 meV more (16 in r²SCAN, after its first step), so distances may be a few hundredths of an Å off its own minimum, or still the last one's. One k-point can split bonds that should be equal, by as much as 6% for a soft centre in a narrow gap, and so a splitting of that size doesn't show a real distortion. A guest's move off its site may be false too. Orbitals are Kohn–Sham ones at the supercell's one k-point, which misses the band edges, and count from that functional's own valence-band top with no correction for the cell's charge, so they aren't transition levels. The nearest atoms needn't all be bonded.", "host_band_edges_on_r²SCAN's_structure_with_the_mean_potentials_aligned": {"r²SCAN": {"valence_band_top_eV": 0.0, "conduction_band_bottom_eV": 1.72}, "HSE06": {"valence_band_top_eV": -0.49, "conduction_band_bottom_eV": 1.74}}, "host_static_permittivity_in_r²SCAN_principal_values": [9.9, 9.9, 9.9], "r²SCAN": {"moments_and_shares": "within VASP's atomic spheres", "by_charge": {"+3": {"no_atom_moved_in_this_functional": true, "nearest_atoms_Å": {"C": [1.89, 1.89, 1.89, 1.89]}, "largest_move_of_a_host_atom_Å": 0.19, "the_cell's_moment_μB": 0, "highest_filled_orbital": {"eV": -0.36, "percent_on_the_guest": 0}, "lowest_empty_orbital": {"eV": 2.04, "percent_on_the_guest": 1}}, "+2": {"no_atom_moved_in_this_functional": true, "nearest_atoms_Å": {"C": [1.89, 1.89, 1.89, 1.89]}, "largest_move_of_a_host_atom_Å": 0.2, "the_cell's_moment_μB": 1, "moment_on_the_guest_μB": 0.01, "highest_filled_orbital": {"eV": 1.98, "percent_on_the_guest": 1}, "lowest_empty_orbital": {"eV": 2.09, "percent_on_the_guest": 1}}}}, "HSE06": {"moments_and_shares": "Hirshfeld's and Voronoi's, in our DFT code", "by_charge": {"+3": {"nearest_atoms_Å": {"C": [1.89, 1.89, 1.89, 1.89]}, "largest_move_of_a_host_atom_Å": 0.19, "the_cell's_moment_μB": 0, "highest_filled_orbital": {"eV": -0.37, "percent_on_the_guest": 0}, "lowest_empty_orbital": {"eV": 2.59, "percent_on_the_guest": 2}}, "+2": {"nearest_atoms_Å": {"C": [1.89, 1.89, 1.89, 1.89]}, "largest_move_of_a_host_atom_Å": 0.19, "the_cell's_moment_μB": 1, "moment_on_the_guest_μB": 0.03, "highest_filled_orbital": {"eV": 2.25, "percent_on_the_guest": 3}, "lowest_empty_orbital": {"eV": 2.64, "percent_on_the_guest": 2}}, "+1": {"nearest_atoms_Å": {"C": [1.89, 1.89, 1.89, 1.89]}, "largest_move_of_a_host_atom_Å": 0.2, "the_cell's_moment_μB": 0, "highest_filled_orbital": {"eV": 2.3, "percent_on_the_guest": 3}, "lowest_empty_orbital": {"eV": 2.83, "percent_on_the_guest": 2}}}}, "DD-RSH-CAM": {"moments_and_shares": "Hirshfeld's and Voronoi's, in our DFT code", "by_charge": {"+3": {"is_settled": false, "nearest_atoms_Å": {"C": [1.89, 1.89, 1.89, 1.89]}, "largest_move_of_a_host_atom_Å": 0.19, "the_cell's_moment_μB": 0, "highest_filled_orbital": {"eV": -0.38, "percent_on_the_guest": 0}, "lowest_empty_orbital": {"eV": 2.81, "percent_on_the_guest": 2}}, "+2": {"is_settled": false, "nearest_atoms_Å": {"C": [1.89, 1.89, 1.89, 1.89]}, "largest_move_of_a_host_atom_Å": 0.19, "the_cell's_moment_μB": 1, "moment_on_the_guest_μB": 0.03, "highest_filled_orbital": {"eV": 2.17, "percent_on_the_guest": 3}, "lowest_empty_orbital": {"eV": 2.87, "percent_on_the_guest": 2}}, "+1": {"is_settled": false, "nearest_atoms_Å": {"C": [1.89, 1.89, 1.89, 1.89]}, "largest_move_of_a_host_atom_Å": 0.19, "the_cell's_moment_μB": 0, "highest_filled_orbital": {"eV": 2.22, "percent_on_the_guest": 2}, "lowest_empty_orbital": {"eV": 3.06, "percent_on_the_guest": 2}}}}}, "structure": {"host": {"relaxed_in": "r²SCAN", "relaxed_by": "our DFT code", "cell": {"a": 4.357}, "sites": [["Si", "4a", 0, 0, 0], ["C", "4c", 0.25, 0.25, 0.25]], "starting_structure": "a measured one from the Crystallography Open Database"}, "defect_in_r²SCAN": {"supercell_vectors_Å": [[0.0, -4.357, 8.713], [8.713, 0.0, 4.357], [-4.357, 8.713, 0.0]], "the_16_nearest_atoms_from_the_guest_by_charge_Å": {"+3": [["C", -1.09, 1.09, 1.09], ["C", 1.09, 1.09, -1.1], ["C", -1.09, -1.09, -1.09], ["C", 1.09, -1.09, 1.09], ["Si", 0.01, 2.37, 0.0], ["Si", 0.0, 0.0, 2.37], ["Si", 0.0, -0.01, -2.37], ["Si", 2.37, -0.01, -0.01], ["Si", -2.37, 0.0, 0.0], ["Si", 0.0, -2.37, 0.0], ["C", 3.29, 1.11, 1.1], ["C", -1.1, 3.29, -1.11], ["C", -1.11, 1.1, -3.3], ["C", -1.11, -1.11, 3.3], ["C", -3.3, 1.11, -1.1], ["C", 1.1, -3.3, -1.11]], "+2": [["C", -1.09, -1.09, -1.09], ["C", -1.09, 1.09, 1.09], ["C", 1.09, 1.09, -1.1], ["C", 1.09, -1.09, 1.09], ["Si", 2.37, 0.0, 0.0], ["Si", -2.37, 0.0, 0.01], ["Si", 0.0, -2.37, 0.0], ["Si", 0.0, 0.0, 2.37], ["Si", 0.0, -0.01, -2.37], ["Si", 0.01, 2.37, 0.0], ["C", 3.29, 1.11, 1.1], ["C", -1.11, -1.11, 3.3], ["C", -3.3, 1.11, -1.1], ["C", 1.11, -3.3, -1.11], ["C", -1.11, 1.1, -3.3], ["C", -1.1, 3.3, -1.12]]}}}, "notes": {"on all the methods": ["Charges from +3 to +1 were calculated, in a supercell of 72 atoms whose images lie 9.7 Å apart. There, at one mean-value k-point, away from Γ, VASP relaxed 37 defect structures with PBEsol, and then, with r²SCAN, the best at each charge that the defect held. A relaxation stops, often at its first step in the second functional, once it is predicted to gain under 4 meV more in the first or 8 meV in the second (16 after its first step), and that gain is counted. One that runs out of steps may have up to 50 meV left. The size correction (after Kumagai and Oba) uses a static permittivity of 9.9. Of the structures in PBEsol, 24 began from random places, at charges of +3 and +2. Where PBEsol left other forms near the best there, the lowest few were relaxed in r²SCAN too. Last, one in PBEsol began from the best structure of a nearby charge. That stage found no clearly lower state that is counted.", "Only its likeliest places and some random ones were calculated, so a lower one may have been missed.", "A guest that takes a host atom's site, and leaves that atom between the others, can count as this defect too, but the search often misses such forms. The values aren't compared with those of the two as separate defects, which may cost less.", "Every value leaves out spin–orbit coupling, which in r²SCAN hardly changes the host's gap.", "The host was relaxed with its symmetry kept. On a coarser k-mesh that both codes took, VASP's gap with the supercell's PAW files differs from our DFT code's in HSE06 by +0.004 eV (+0.2%), and in DD-RSH-CAM by +0.025 eV (+1.0%).", "DD-RSH-CAM's share of exact exchange comes from the electronic permittivity in r²SCAN, and wasn't made self-consistent. Fitted to the screening in the random-phase approximation on r²SCAN's bands, its inverse range is 1.45 Å⁻¹.", "The search can still miss a lower structure. In 91 settled defects of a random sample, twelve further random starting structures at each charge that they held lowered the least energy at some Fermi level by over 0.1 eV in 11, in r²SCAN's first supercell. The median of those falls was 0.4 eV (17% of the gap), and the largest 1.9 eV. Counting unstable charges too, 27 of 424 states fell by over 0.1 eV. This record's values include no such further random structures.", "To scale any error here, 0.1 eV is 4.5% of this crystal's gap in HSE06. The tests and other runs of ours that the methods' notes cite mostly used earlier builds of the programs."], "on r²SCAN": ["Aligned by the mean electrostatic potential, HSE06's valence-band top lies 0.49 eV below r²SCAN's, and its conduction-band bottom 0.01 eV above r²SCAN's, whose gap is 1.72 eV with the supercell's settings. Unless it is said below, a deep level stays put while those edges move, so its depth changes by that edge's shift.", "With r²SCAN, VASP also relaxed the states that are stable or nearly so in a larger supercell, of 144 atoms whose images lie 12.7 Å apart, and corrected them likewise. That changed their energies by −0.16 eV at +3 and −0.16 eV at +2. The results include those changes, while the structures and the relaxation that follows a capture are the first cell's. Any other charge takes the change of the nearest one that was repeated. Counting from the valence-band top, the first cell alone gave (+3/+2) at 1.70 eV; (+2/+1) not settled; (+1/0) not settled. A still larger cell might move the formation energy by up to as much again, either way.", "The level (+2/+1) isn't given: a further electron may well be held like the one before it, but this method can't show how deeply. It isn't known whether the defect can turn negative. At a charge of +2 the electron has a wide orbital made of the band's own states, so that electron's energy is counted from the conduction-band bottom, and moves with it from r²SCAN to HSE06.", "At a charge of +3, it has 4 C at 1.89 Å. At a charge of +2, with one unpaired electron, it has 4 C at 1.89 Å.", "The following capture's numbers are only for information, and aren't settled, since a carrier has a wide orbital, which so small a cell confines. At a charge of +2 the defect can capture a hole from the valence-band top, which frees 1.69 eV. The atoms then move, by 0.1 amu^½ Å in mass-weighted distance, and give 0.09 eV to phonons, so the emission peaks at 1.60 eV. Of that relaxation, 0.08 eV is the correction for the cell's size, mostly for the ions' polarisation beyond it. The motion and its forces are only those within the cell. They relax too little within the cell for the phonons' energy to be told from noise, but by a classical estimate the band is 0.16 eV wide at half its height at 300 K. As it came, that energy is 101 meV, for a Huang–Rhys factor of 0.9, which is only for information. The two states' parabolas cross 7.1 eV up, which is the classical barrier to capture without light. Any error in HSE06's gap passes into these energies.", "These further numbers aren't settled. By r²SCAN's own states, at +3, +2 and +1, (+2/+1) lies 1.41 eV inside the conduction band. A carrier in a wide orbital is counted from its band edge there, and moves with it from r²SCAN to HSE06. The energy of so spread an electron depends on the cell. At its one k-point, the perfect crystal's lowest empty level lies 0.70 eV above the conduction-band bottom.", "Whether a charge more negative than +1 is stable isn't known, since that turns on an energy that this method can't give.", "These numbers aren't settled, and are only for information. With the Fermi level at the valence-band top, the formation energy came out at 4.79 eV or less at a charge of +1 and 6.98 eV or less at 0. A bound isn't a run's energy, but that of the next charge with a weakly bound carrier added.", "The size correction reaches 2.6 eV in the first supercell, so the energy at a charge of +3 is less sure.", "The chemical potentials rest on energies at 0 K in r²SCAN, by our DFT code, of the elements, the host and any competing phases, each relaxed within its symmetry and searched for lower magnetic states in small cells. Those phases were picked from lists of known and predicted crystals by earlier calculations and learned potentials' estimates, so one may have been missed. Unmeasured cells that seem to be only the host with a little of the guest weren't counted.", "Only the nearest neighbours are listed, so longer bonds may be left out."], "on HSE06": ["Our DFT code then relaxed the perfect cell and four of the defect's structures in HSE06, on the same lattice. The perfect cell's atoms hardly moved. The valence-band top is the perfect cell's highest level, moved by HSE06's step from its k-point to the true top, and the gap of 2.2 eV is HSE06's by our DFT code.", "A carrier is widely spread in the hybrid. Such an electron's level is less sure.", "At each structure's end our DFT code searched for a lower electronic state, with the net spin free. The atoms were held in that search, so it can miss a state that is lower only once they have moved. For the states that count it found none more than 0.03 eV lower.", "With r²SCAN, VASP also relaxed the states that are stable or nearly so in a larger supercell, of 144 atoms whose images lie 12.7 Å apart, and corrected them likewise. That changed their energies by −0.16 eV at +3 and −0.16 eV at +2. HSE06 wasn't run in that cell, and its energies at those charges are given the same changes. Any other charge takes the change of the nearest one that was repeated.", "As the Fermi level rises through the gap, the defect's charge goes from +3 to +2, then +1, then 0. (+3/+2) lies 1.59 eV above the valence-band top and 0.63 eV below the conduction-band bottom. (+2/+1) lies 1.98 eV above the valence-band top and 0.25 eV below the conduction-band bottom. (+1/0) is shallow: no supercell had that charge, and a hydrogen-like model with a calculated band mass of 0.29 free-electron masses binds it by roughly 0.041 eV. No negative state was found to be stable in the gap.", "Counting from the valence-band top, the study from r²SCAN's energies, in the same gap, has (+3/+2) at 1.69 eV; (+2/+1) not settled; (+1/0) not settled. Not all of that study's levels are settled.", "At a charge of +3, it has 4 C at 1.89 Å. At a charge of +2, with one unpaired electron, it has 4 C at 1.89 Å. At a charge of +1, it has 4 C at 1.89 Å.", "The defect's own relaxation in HSE06 gained 0.00 eV at +3, 0.00 eV at +2 and 0.00 eV at +1. At a charge of +2 and +1 a carrier has a wide orbital, which in so small a cell gains up to 0.18 eV too much by exchange with itself, so it may be bound that much less.", "The following capture's numbers are only for information, and aren't settled, since a carrier has a wide orbital, which so small a cell confines. At a charge of +2 the defect can capture a hole from the valence-band top, which frees 1.59 eV. The atoms then move, by 0.1 amu^½ Å in mass-weighted distance, and give 0.08 eV to phonons, so the emission peaks at 1.51 eV. Of that relaxation, 0.07 eV is the correction for the cell's size, mostly for the ions' polarisation beyond it. The motion and its forces are only those within the cell. They relax too little within the cell for the phonons' energy to be told from noise, but by a classical estimate the band is 0.15 eV wide at half its height at 300 K. The two states' parabolas cross 6.9 eV up, which is the classical barrier to capture without light. Any error in HSE06's gap passes into these energies.", "No run was made at a charge of 0, so a deeper state there isn't ruled out. No run was made at a negative charge, since the search stops where PBEsol shows no level of the defect's own for more electrons, so such a state isn't ruled out.", "A shallow level's depth isn't the hybrid's own, since the model takes the mass and permittivity that the study in r²SCAN used.", "Only the nearest neighbours are listed, so longer bonds may be left out."], "on DD-RSH-CAM": ["Our DFT code then relaxed the perfect cell and four of the defect's structures in DD-RSH-CAM, on the same lattice. The perfect cell's atoms hardly moved. The valence-band top is the perfect cell's highest level, moved by DD-RSH-CAM's step from its k-point to the true top, and the gap of 2.4 eV is DD-RSH-CAM's by our DFT code. DD-RSH-CAM's share of exact exchange falls from 100% at short range to 15% at long range, which is the inverse of the crystal's electronic permittivity, and is half way between at 0.3 Å.", "At each structure's end our DFT code searched for a lower electronic state, with the net spin free. The atoms were held in that search, so it can miss a state that is lower only once they have moved. For the states that count it found none more than 0.03 eV lower.", "With r²SCAN, VASP also relaxed the states that are stable or nearly so in a larger supercell, of 144 atoms whose images lie 12.7 Å apart, and corrected them likewise. That changed their energies by −0.16 eV at +3 and −0.16 eV at +2. DD-RSH-CAM wasn't run in that cell, and its energies at those charges are given the same changes. Any other charge takes the change of the nearest one that was repeated.", "Its levels in DD-RSH-CAM aren't settled, since at a charge of +2 and +1 a carrier has a wide orbital, which in so small a cell gains up to 0.3 eV too much by exchange with itself.", "Counting from the valence-band top, the study from r²SCAN's energies, in HSE06's gap of 2.2 eV, has (+3/+2) at 1.69 eV; (+2/+1) not settled; (+1/0) not settled. That puts (+3/+2) 0.53 eV below HSE06's conduction-band bottom. Not all of that study's levels are settled.", "These further numbers aren't settled. By DD-RSH-CAM's own states, at +3, +2 and +1, (+3/+2) lies 0.78 eV below the conduction-band bottom, and (+2/+1) lies 0.39 eV below the conduction-band bottom. The energy of so spread an electron depends on the cell. At its one k-point, the perfect crystal's lowest empty level lies 0.74 eV above the conduction-band bottom, and the electron gains up to 0.31 eV by exchange with itself."]}, "run_times": ["HSE06 single point, with a search for lower states, in our DFT code (72 atoms): 85 s on 8 vCPUs (AMD EPYC).", "HSE06 relaxation, with a search for lower states, in our DFT code (72 atoms): 34 s on 8 vCPUs (AMD EPYC).", "HSE06 band edges of the host in our DFT code (2 atoms): 5 s on 16 vCPUs (AMD EPYC).", "HSE06 relaxation, with a search for lower states, in our DFT code, 2 runs (73 atoms): 15 s each on one H100.", "HSE06 relaxation, with a search for lower states, in our DFT code, 2 runs (73 atoms): 13 s each on one H200.", "DD-RSH-CAM single point, with a search for lower states, in our DFT code (72 atoms): 107 s on 8 vCPUs (AMD EPYC).", "DD-RSH-CAM relaxation, with a search for lower states, in our DFT code (72 atoms): 48 s on 8 vCPUs (AMD EPYC).", "DD-RSH-CAM band edges of the host in our DFT code (2 atoms): 7 s on 16 vCPUs (AMD EPYC).", "DD-RSH-CAM relaxation, with a search for lower states, in our DFT code, 3 runs (73 atoms): 18 to 29 s each on one H100.", "DD-RSH-CAM relaxation, with a search for lower states, in our DFT code (73 atoms): 26 s on one H200.", "HSE06 single point, with a search for lower states, in our DFT code (73 atoms): 15 s on one H100.", "HSE06 single point of a reference in our DFT code (1 atoms): 7 s on 8 vCPUs (AMD EPYC).", "r²SCAN single point, with a search for lower states, in our DFT code, 3 runs (72 to 73 atoms): 33 to 40 s each on 8 vCPUs (AMD EPYC).", "r²SCAN single point of a reference in our DFT code (1 atoms): 2 s on 8 vCPUs (AMD EPYC)."]}